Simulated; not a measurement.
{"formula": "NiPdCuSn", "space_group": "I-4m2", "property": "orbital make-up of the electronic states", "method": {"name": "r²SCAN, with Löwdin's projections of the states", "program": "our DFT code", "known_error": "In our tests on 61 crystals, our DFT code and VASP agreed within 0.05 eV on a centre and 1 point on a share nine times in ten, but another choice of orbitals often changes a share by 10 to 60% of itself, and typically moves a centre by 0.1 eV, or by 0.3 for an early metal's d and 0.7 for a metal's p."}, "notes": ["Our DFT code projects the states on free atoms' orbitals, made orthogonal by Löwdin's method, and our own script averages over energy, so counts and shares are approximate.", "A shell's centre is the mean energy of the middle 80% of its filled states, over all its element's atoms, and its marks are the means around their 10% and 90% points. Its count includes its share of the bonds, so a formally empty shell has one too.", "Energies are from the Fermi level, and states are counted down to −12 eV, or −17 for Sn 5s and Sn 5p. A shell may have gaps between its marks, so its centre is a mean and needn't be a level. Weight in a distant band can pull a mark far out, and the centre too.", "Densities of states are of both spins, and are converged to about 5%, except beside narrow peaks and in dips. Those at the Fermi level are averaged over about 0.1 eV, so beside a steep edge they take in its tail.", "The rest of the states lies in shells that aren't named, such as most elements' outer s, or in no orbital, as between the atoms. Most metals' empty p shells aren't projected on, so their neighbours' counts and shares take in part of that weight.", "These states are calculated without spin–orbit coupling, which would split Sn 5p."], "values": {"filled_shells": {"Ni 3d": {"electrons_per_atom": 9.0, "centre_eV": -1.69, "lower_mark_eV": -3.5, "upper_mark_eV": -0.9}, "Pd 4d": {"electrons_per_atom": 9.4, "centre_eV": -3.81, "lower_mark_eV": -5.5, "upper_mark_eV": -1.8}, "Cu 3d": {"electrons_per_atom": 9.8, "centre_eV": -3.07, "lower_mark_eV": -4.5, "upper_mark_eV": -1.8}, "Sn 5s": {"electrons_per_atom": 1.4, "centre_eV": -8.57, "lower_mark_eV": -10.4, "upper_mark_eV": -2.6}, "Sn 5p": {"electrons_per_atom": 3.0, "centre_eV": -4.35, "lower_mark_eV": -6.7, "upper_mark_eV": -1.1}}, "states_at_the_fermi_level_per_eV_per_atom": 0.42, "mean_states_per_eV_per_atom_in_ranges_from_the_fermi_level": {"−1.5 to 0 eV": 1.1, "−0.3 to 0 eV": 0.35, "0 to 0.3 eV": 0.53, "0 to 1.5 eV": 0.35}, "shares_at_the_fermi_level_percent": {"Ni 3d": 37, "Sn 5p": 26, "Pd 4d": 15, "Cu 3d": 6, "Sn 5s": 3, "the rest": 13}, "states_at_the_fermi_level_per_eV_per_atom_of_its_element": {"Ni 3d": 0.62, "Pd 4d": 0.25, "Cu 3d": 0.093, "Sn 5s": 0.053, "Sn 5p": 0.43}}, "structure": {"cell": {"a": 3.92, "c": 7.385}, "sites": [["Ni", "2a", 0, 0, 0], ["Pd", "2b", 0, 0, 0.5], ["Cu", "2c", 0, 0.5, 0.25], ["Sn", "2d", 0, 0.5, 0.75]], "relaxed_in": "r²SCAN", "starting_structure": "a calculated one from the Alexandria database"}, "ground_state": {"method": "r²SCAN", "program": "our DFT code", "energy_above_hull_meV_per_atom": 53, "magnetic_order": "none"}, "notes_on_the_results": {"notes": ["Within 1.5 eV of the Fermi level the density of states, per eV and atom and averaged over about 0.1 eV, is highest (3.41) at −1.45 eV. It stays above half of that from −1.83 to −1.12 eV, which reaches beyond those 1.5 eV. Within 1.5 eV of the Fermi level it is lowest (0.20) at the upper end of that range."]}, "run_times": {"this_property": ["Our DFT code, r²SCAN single point with density of states (4 atoms, 10×10×10 k-mesh, 19×19×19 k-mesh for the density of states): 53 s on 4 vCPUs (AMD EPYC)."]}}